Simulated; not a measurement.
{"formula": "LaScGe", "space_group": "P4/nmm", "property": "magnetic ground state among collinear orders", "method": {"name": "r²SCAN", "program": "dft", "known_error": "On metals with no moment on V to Ni or in an f shell in our tests, it told rightly whether a magnet has a net moment or is an antiferromagnet in 4 of 7, gave moments to 7 of 18 that have no magnetic order, and made weak magnets' moments several times too large. Its competing phases and elements may have used any of our builds. Put on one zero, their energies agreed within 0.13 meV per atom in nine of ten, but about one magnetic run in fifty ended in another state."}, "notes": ["The moments are spins alone, and a site's is that within a sphere whose radius is about 0.4 of its atom's shortest bond.", "The polarisation is averaged over about 0.1 eV.", "r²SCAN can give a metal moments that are too large, or that the real one lacks, and can choose the wrong order."], "caution": "Some of these results are doubtful; see the notes after them.", "structure": {"origin_choice": 2, "cell": {"a": 4.399, "c": 8.054}, "sites": [["La", "2c", 0.25, 0.25, 0.3582], ["Sc", "2a", 0.75, 0.25, 0], ["Ge", "2c", 0.25, 0.25, 0.7698]], "relaxed_in": "r²SCAN", "starting_structure": "a calculated one from the Alexandria database"}, "values": {"magnetic_order": "ferromagnetic", "kind_of_order_is_decided_in_this_method": true, "net_moment_μB_per_formula_unit": 1.73, "magnetisation_T": 0.26, "site_moments_μB": {"La": 0.35, "Sc": 0.51, "Ge": -0.05}, "spin_polarisation_at_fermi_level_percent": 13, "list_of_orders": [{"order": "parallel spins", "energy_meV_per_magnetic_atom": 0}, {"order": "another order (0.1 μB on La)", "energy_meV_per_magnetic_atom": 30}, {"order": "spins opposed in all of the La–La pairs at 6.55 Å (no moment on Sc)", "energy_meV_per_magnetic_atom": 34}]}, "ground_state": {"method": "r²SCAN", "program": "dft", "energy_above_hull_meV_per_atom": 9}, "notes_on_the_results": {"notes": ["By their coarse meshes of k-points, the list's energies can be several meV off.", "The crystal lies 9 meV per atom above another structure of this formula, one from the Materials Project in space group I4/mmm.", "This is the lowest state found from 14 collinear starts. The list's distances and energies, per La or Sc atom, are from rougher runs with fewer k-points, on the structure relaxed from parallel spins. An order that turns over less often, as with two layers up and two down, or unevenly, as with one spin in four, lies closer to parallel spins, at +27 meV per La or Sc atom with the full k-points, but isn't counted as the best other state. The list leaves out further states, from +37 up."]}}